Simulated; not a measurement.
{"formula": "SrAl3Ge", "space_group": "I4mm", "property": "Bader charges", "method": {"name": "r²SCAN, with Bader's analysis of the density", "program": "our DFT code", "known_error": "In our tests on over 100 crystals, our DFT code's and VASP's mean charges of an element differed by 0.01 e in the median, and by about 0.3 e at most, in perchlorates, where our DFT code's match a calculation with all the electrons."}, "notes": ["Sites are numbered by element in the order of the structure's list, and are given only where an element's atoms differ by 0.05 e or more.", "A Bader charge is not an oxidation state: in a salt it's usually smaller, and in an alloy it also counts how the atoms share the space.", "Our own script averages the atoms' charges, and gives any maximum of the density on a bond between two like atoms of a non-metal or metalloid to those atoms.", "Electrons between the atoms, as in an electride, count as an atom's unless the density has a maximum there."], "structure": {"cell": {"a": 4.445, "c": 10.988}, "sites": [["Sr", "2a", 0, 0, 0], ["Al", "2a", 0, 0, 0.3757], ["Al", "4b", 0, 0.5, 0.2475], ["Ge", "2a", 0, 0, 0.6139]], "relaxed_in": "r²SCAN", "starting_structure": "a calculated one from the Alexandria database"}, "values": {"mean_charges_e": {"Sr": 1.35, "Al": 0.29, "Ge": -2.21}, "charges_of_unlike_sites_e": {"Al1": -0.16, "Al2": 0.51}, "mean_basin_volumes_Å3": {"Sr": 19.5, "Al": 18.3, "Ge": 34.0}}, "ground_state": {"method": "r²SCAN", "program": "our DFT code", "energy_above_hull_meV_per_atom": 74, "magnetic_order": "none"}, "run_times": {"this_property": ["Our DFT code, r²SCAN single point with Bader charges (5 atoms, 864 k-points): 15 s on 4 vCPUs (AMD EPYC)."]}}